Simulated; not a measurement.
{"formula": "Sr3MgRe2N6", "space_group": "P-3m1", "property": "effective masses", "method": {"name": "r²SCAN without spin–orbit coupling or phonons, as the bare bands' conductivity masses, averaged over each edge's carriers at 300 K", "program": "The DFT code and BoltzTraP2 26.3.1", "known_error": "In our tests against HSE06 with spin–orbit coupling, r²SCAN's mean masses were 8% off for the electrons of 12 semiconductors and 13% off for the holes of nine, which were mostly too light."}, "notes": ["A carrier's mass is the harmonic mean over directions.", "The distance to the next band is the least at one k-point, among the states within 0.1 eV of the edge.", "Spin–orbit coupling on its heavy atoms can change the masses markedly.", "The remaining notes are on the crystal's structure and ground state.", "The gap in r²SCAN is typically 20 to 30% too narrow, by our tests."], "structure": {"cell": {"a": 5.977, "c": 6.718}, "sites": [["Sr", "1a", 0, 0, 0], ["Sr", "2d", "1/3", "2/3", 0.302], ["Mg", "1b", 0, 0, 0.5], ["Re", "2d", "1/3", "2/3", 0.768], ["N", "6i", 0.1666, 0.8334, 0.7054]], "relaxed_in": "r²SCAN", "starting_structure": "a calculated one from the Alexandria database"}, "values": {"electron_mass_mₑ": 0.92, "electron_masses_by_direction_mₑ": {"in the ab plane": 0.94, "along c": 0.88}, "electron_density_of_states_mass_mₑ": 1.5, "effective_density_of_conduction_states_at_300_K_per_cm3": 4.6e+19, "conduction_bottom_at": "A", "distance_to_the_next_conduction_band_eV": 0.0, "hole_mass_mₑ": 1.4, "hole_masses_by_direction_mₑ": {"in the ab plane": 0.95, "along c": 11}, "hole_density_of_states_mass_mₑ": 1.7, "effective_density_of_valence_states_at_300_K_per_cm3": 5.4e+19, "valence_top_at": "Γ", "distance_to_the_next_valence_band_eV": 0.61}, "ground_state": {"method": "r²SCAN", "program": "dft", "energy_above_hull_meV_per_atom": 0, "magnetic_order": "none"}, "notes_on_the_results": {"notes": ["Two bands meet at the conduction bottom, to within 5 meV."]}, "run_times": {"this_property": ["r²SCAN single point with band energies, 2 runs (12 atoms, 4×4×4 k-mesh): 9 s (bands at 38 k-points) and 10 s (bands at 36 k-points) on 4 vCPUs (AMD EPYC).", "r²SCAN single point with band energies, 4 runs (12 atoms, 4×4×4 k-mesh): from 7 s to 12 s (both of those: bands at 320 k-points) on 16 vCPUs (AMD EPYC), summing to 36 s.", "BoltzTraP2, band interpolation and Boltzmann transport (12 atoms, 3 bands, 396 irreducible k-points): 12 s on 4 vCPUs (AMD EPYC).", "Together these used 12 vCPU-minutes."]}}